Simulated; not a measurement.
{"formula": "Ni8Ir", "space_group": "I4/mmm", "property": "orbital make-up of the electronic states", "method": {"name": "r²SCAN, with Löwdin's projections of the states", "program": "our DFT code", "known_error": "In our tests on 61 crystals, our DFT code and VASP agreed within 0.05 eV on a centre and 1 point on a share nine times in ten, but another choice of orbitals often changes a share by 10 to 60% of itself, and typically moves a centre by 0.1 eV, or by 0.3 for an early metal's d and 0.7 for a metal's p."}, "notes": ["Our DFT code projects the states on free atoms' orbitals, made orthogonal by Löwdin's method, and our own script averages over energy, so counts and shares are approximate.", "A shell's centre is the mean energy of the middle 80% of its filled states, over all its element's atoms, and its marks are the means around their 10% and 90% points. Its count includes its share of the bonds, so a formally empty shell has one too.", "Energies are from the Fermi level, and states are counted down to −12 eV. A shell may have gaps between its marks, so its centre is a mean and needn't be a level. Weight in a distant band can pull a mark far out, and the centre too.", "Densities of states are of both spins, and are converged to about 5%, except beside narrow peaks and in dips. Those at the Fermi level are averaged over about 0.1 eV, so beside a steep edge they take in its tail.", "The rest of the states lies in shells that aren't named, such as most elements' outer s, or in no orbital, as between the atoms. Most metals' empty p shells aren't projected on, so their neighbours' counts and shares take in part of that weight.", "These states are calculated without spin–orbit coupling, which would split Ir 5d.", "The remaining notes are on the crystal's structure and ground state.", "The magnetic orders were compared without spin–orbit coupling, which is strong on Ir, and can change which is lowest.", "r²SCAN can give a metal moments that are too large, or that the real one lacks, and can choose the wrong order."], "values": {"filled_shells": {"Ni 3d": {"electrons_per_atom": 8.8, "centre_eV": -2.41, "lower_mark_eV": -4.5, "upper_mark_eV": -0.8}, "Ir 5d": {"electrons_per_atom": 8.1, "centre_eV": -3.8, "lower_mark_eV": -5.9, "upper_mark_eV": -0.8}}, "states_at_the_fermi_level_per_eV_per_atom": 1.01, "mean_states_per_eV_per_atom_in_ranges_from_the_fermi_level": {"−1.5 to 0 eV": 1.57, "−0.3 to 0 eV": 0.83, "0 to 0.3 eV": 1.46, "0 to 1.5 eV": 0.72}, "shares_at_the_fermi_level_percent": {"Ni 3d": 85, "Ir 5d": 8, "the rest": 8}, "states_at_the_fermi_level_per_eV_per_atom_of_its_element": {"Ni 3d": 0.97, "Ir 5d": 0.69}}, "structure": {"cell": {"a": 7.481, "c": 3.551}, "sites": [["Ni", "8h", 0.3318, 0.3318, 0], ["Ni", "8i", 0.3359, 0, 0], ["Ir", "2a", 0, 0, 0]], "relaxed_in": "r²SCAN", "starting_structure": "a calculated one from the Alexandria database"}, "ground_state": {"method": "r²SCAN", "program": "our DFT code", "energy_above_hull_meV_per_atom": 10, "magnetic_order": "ferromagnetic"}, "notes_on_the_results": {"notes": ["Within 1.5 eV of the Fermi level the density of states, per eV and atom and averaged over about 0.1 eV, is highest (2.51) at the lower end of that range. Within 1.5 eV of the Fermi level it is lowest (0.25) at the upper end of that range."]}, "run_times": {"this_property": ["Our DFT code, r²SCAN single point with density of states (9 atoms, 11×11×11 k-mesh, 20×20×20 k-mesh for the density of states, spin-polarised): 76 s on 16 vCPUs (AMD EPYC)."]}}